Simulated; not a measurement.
{"formula": "Fr2NiI4", "space_group": "P2_1/m", "property": "altermagnetism and spin splitting", "method": {"name": "r²SCAN+U+rVV10 (U = 2.4 eV on Ni)", "program": "dft", "known_error": "Its classing of a given order agreed with a second analysis for all 137 antiferromagnets in our tests, so it is as sure as the calculated order and structure."}, "notes": ["In the calculated order, spins are opposed in half of the Ni–Ni pairs at 6.74 Å and in half at 7.18 Å. The real crystal's pattern can be another.", "The values leave out spin–orbit coupling.", "The remaining notes are on the crystal's structure and ground state.", "Nearly all the compounds of Fr from which the hull is built are copies of like elements' compounds, so a missing competing phase is likelier than usual.", "In our tests on five chlorides and bromides, the gap in r²SCAN with a U was up to 1.5 eV too narrow.", "With spin–orbit coupling a gap in r²SCAN+U+rVV10 is usually too narrow, so it needn't be nearer the real one than the gap without.", "r²SCAN+U+rVV10 can choose the wrong magnetic order, or give one to a crystal that really has none."], "caution": "The crystal's structure or ground state is in some doubt; see the notes after the results.", "values": {"is_altermagnet": false, "largest_spin_moment_within_a_sphere_μB": 1.59}, "structure": {"cell": {"a": 7.647, "b": 8.069, "c": 11.013, "beta": 108.7}, "sites": [["Fr", "2e", 0.1645, 0.25, 0.4616], ["Fr", "2e", 0.7244, 0.25, 0.905], ["Ni", "2e", 0.593, 0.25, 0.2833], ["I", "2e", 0.2532, 0.25, 0.1351], ["I", "2e", 0.6958, 0.25, 0.535], ["I", "4f", 0.2468, 0.4981, 0.7813]], "relaxed_in": "r²SCAN+U+rVV10 (U = 2.4 eV on Ni)", "starting_structure": "a guess, made by putting other elements into another crystal's structure, with its cell estimated from like compounds, by learned potentials and a fit to DFT's volumes"}, "ground_state": {"method": "r²SCAN+U+rVV10", "program": "dft", "energy_above_hull_meV_per_atom": 26, "magnetic_order": "antiferromagnetic"}, "notes_on_the_results": {"notes": ["It isn't an altermagnet, since a translation takes one spin's atoms to the other's, which makes the two spins' bands the same at every k-point. None of the orders that were searched is one.", "The remaining notes are on the crystal's structure and ground state.", "The ground state's band edges weren't searched for again with spin–orbit coupling, so its gap with that may be too wide."]}}